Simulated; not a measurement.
{"formula": "BaSr4Fe5O15", "space_group": "P4/mmm", "property": "magnetic ground state among collinear orders", "method": {"name": "r²SCAN+U (U = 2.5 eV on Fe)", "program": "dft", "known_error": "On oxides and halides with a U in our tests, it told rightly whether a magnet has a net moment or is an antiferromagnet in 158 of 184, missed measured ordered moments by 0.3 μB on average, and gave an order to 10 of 11 that really have none. Its competing phases and elements may have used any of our builds. Put on one zero, their energies agreed within 0.13 meV per atom in nine of ten, but about one magnetic run in fifty ended in another state."}, "notes": ["The moments are spins alone, and a site's is that within a sphere whose radius is about 0.4 of its atom's shortest bond.", "A label such as Fe1 counts that element's sites, in the structure's order.", "The polarisation is averaged over about 0.1 eV."], "caution": "Some of these results are doubtful; see the notes after them.", "structure": {"cell": {"a": 3.871, "c": 19.375}, "sites": [["Ba", "1a", 0, 0, 0], ["Sr", "2g", 0, 0, 0.203], ["Sr", "2g", 0, 0, 0.401], ["Fe", "1d", 0.5, 0.5, 0.5], ["Fe", "2h", 0.5, 0.5, 0.1034], ["Fe", "2h", 0.5, 0.5, 0.302], ["O", "1c", 0.5, 0.5, 0], ["O", "2e", 0, 0.5, 0.5], ["O", "2h", 0.5, 0.5, 0.2038], ["O", "2h", 0.5, 0.5, 0.4011], ["O", "4i", 0, 0.5, 0.1057], ["O", "4i", 0, 0.5, 0.3025]], "relaxed_in": "r²SCAN+U (U = 2.5 eV on Fe)", "starting_structure": "a calculated one from the Materials Project"}, "values": {"magnetic_order": "ferromagnetic", "kind_of_order_is_decided_in_this_method": true, "net_moment_μB_per_formula_unit": 20.0, "magnetisation_T": 0.8, "site_moments_μB": {"Fe1": 3.49, "Fe2": 3.55, "Fe3": 3.46, "O1": 0.06, "O2": 0.05, "O3": 0.05, "O4": 0.06, "O5": 0.06, "O6": 0.04}, "spin_polarisation_at_fermi_level_percent": 90, "whole_band_gap_of_the_insulating_spin_eV": 1.08, "list_of_orders": [{"order": "parallel spins", "energy_meV_per_magnetic_atom": 0}, {"order": "spins opposed in none of the Fe1–Fe3 pairs at 3.83 Å, none of the Fe2–Fe3 pairs at 3.84 Å, none of the Fe1–Fe1 pairs at 3.87 Å and all of the Fe2–Fe2 pairs at 4.00 Å", "energy_meV_per_magnetic_atom": 10.1}, {"order": "spins opposed in half of the Fe1–Fe3 pairs at 3.83 Å, none of the Fe2–Fe3 pairs at 3.84 Å, none of the Fe1–Fe1 pairs at 3.87 Å and all of the Fe2–Fe2 pairs at 4.00 Å", "energy_meV_per_magnetic_atom": 22}, {"order": "spins opposed in all of the Fe1–Fe3 pairs at 3.83 Å, all of the Fe2–Fe3 pairs at 3.84 Å, all of the Fe1–Fe1 pairs at 3.87 Å and all of the Fe2–Fe2 pairs at 4.00 Å", "energy_meV_per_magnetic_atom": 368}]}, "ground_state": {"method": "r²SCAN+U", "program": "dft", "energy_above_hull_meV_per_atom": 11}, "notes_on_the_results": {"notes": ["By their coarse meshes of k-points, the list's energies can be several meV off.", "The pairs that O bridges at over 140° are Fe–O–Fe at 3.84 to 4.01 Å (177 to 180°).", "This is the lowest state found from 28 collinear starts. The list's distances and energies, per Fe, are from rougher runs with fewer k-points, on the structure relaxed from parallel spins. With the two compared states relaxed and with the full k-points, the best other state lies 7.8 meV per Fe higher. The best other state turns over less often than the simplest orders do, as with two layers up and two down, or unevenly, as with one spin in four. Against parallel spins, the lowest of the simplest lies at +26 meV per Fe with the full k-points. The list leaves out further states, from +28 up.", "The Fe ions lie on a symmetry axis and, by a rough count from the net moment, may have their d level partly filled, and no run started from a Jahn–Teller distortion that alternates from ion to ion. So r²SCAN+U could have missed a gap that needs such a distortion, or an order of the orbitals or charges.", "The electrons with a U may settle in several states, and this is the lowest that a search found in this cell.", "It is a half-metal, with its gap in the minority spin. The polarisation's average reaches an edge of that gap, so the polarisation isn't a half-metal's 100% in the other spin, and the crystal may only be near one.", "The crystal comes out as a metal with its U, which suits insulators: a U favours moments, and an order of charges or orbitals that would open a gap can be missed."]}}